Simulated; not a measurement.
{"formula": "CaCo2As2", "space_group": "I4/mmm", "property": "electric field gradients and quadrupole couplings", "method": {"name": "r²SCAN", "program": "dft", "known_error": "In our tests on 74 crystals, none a known magnet or with a U, 83 quadrupole couplings lay typically 10% from the measured ones, but small ones can be far off, and in four salts with nearly degenerate d orbitals Fe's Mössbauer splittings were mostly 1.6 to 3 times too large."}, "notes": ["The gradients are for atoms at rest. Vzz is the tensor's principal value of largest size. A coupling is the size of eQVzz/h, for the isotope's tabulated quadrupole moment Q (Stone, IAEA, INDC(NDS)-0833, 2021).", "The gradients are those of the magnetic state, whose order, uneven filling of the orbitals or slight distortion can give a site a gradient or an asymmetry that the structure's symmetry forbids. Where it makes a site's atoms differ, the largest is given. An NQR line leaves out the hyperfine field of that order, which would split it.", "The remaining notes are on the crystal's structure and ground state.", "r²SCAN puts the magnetic metals Cr, Fe and Co too low in energy beside many of their compounds, so one that has been made can seem unstable, most of all where that element is among its competing phases.", "r²SCAN can give a metal moments that are too large, or that the real one lacks, and can choose the wrong order."], "caution": "Some of these results are doubtful; see the notes after them.", "values": {"sites": {"Ca": {"Vzz_1e21_V_per_m2": -1.05, "asymmetry": 0.0, "isotope": "43Ca", "quadrupole_coupling_size_MHz": 1.04, "highest_NQR_line_MHz": 0.222}, "Co": {"Vzz_1e21_V_per_m2": -2.48, "asymmetry": 0.0, "isotope": "59Co", "quadrupole_coupling_size_MHz": 25.2, "highest_NQR_line_MHz": 5.39}, "As": {"Vzz_1e21_V_per_m2": 13.4, "asymmetry": 0.0, "Vzz_axis": "along c", "isotope": "75As", "quadrupole_coupling_size_MHz": 101, "highest_NQR_line_MHz": 50.6}}}, "structure": {"cell": {"a": 4.009, "c": 10.078}, "sites": [["Ca", "2a", 0, 0, 0], ["Co", "4d", 0, 0.5, 0.25], ["As", "4e", 0, 0, 0.3637]], "relaxed_in": "r²SCAN", "starting_structure": "a calculated one from the Materials Project"}, "ground_state": {"method": "r²SCAN", "program": "dft", "energy_above_hull_meV_per_atom": 1, "magnetic_order": "ferromagnetic"}, "notes_on_the_results": {"notes": ["By Löwdin's projections, As's p orbital along the axis of Vzz holds 1.14 electrons, and the two across it 1.34 each on average. These counts move charge from anions to cations, so they compare only between sites with like neighbours, and to about 0.03 electron. So small an imbalance says little about the gradient.", "At Ca and Co, a coarser mesh of k-points may change the gradient by up to a quarter, or by 0.04 × 10²¹ V/m² where it is small."]}, "run_times": {"this_property": ["r²SCAN single point with electric field gradients (5 atoms, 4,800 k-points, spin-polarised): 21 s on 16 vCPUs (AMD EPYC).", "r²SCAN single point with electric field gradients (5 atoms, 2,304 k-points, spin-polarised): 90 s on 4 vCPUs (Intel Xeon).", "r²SCAN single point (5 atoms, 1,152 k-points, spin-polarised): 62 s on 4 vCPUs (Intel Xeon).", "Together these used 16 vCPU-minutes."]}}